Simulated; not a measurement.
{"formula": "Pb2WO5", "space_group": "C2/m", "property": "effective masses", "method": {"name": "r²SCAN without spin–orbit coupling or phonons, as the bare bands' conductivity masses, averaged over each edge's carriers at 300 K", "program": "The DFT code and BoltzTraP2 26.3.1", "known_error": "In our tests against HSE06 with spin–orbit coupling, r²SCAN's mean masses were 8% off for the electrons of 12 semiconductors and 13% off for the holes of nine, which were mostly too light."}, "notes": ["A carrier's mass is the harmonic mean over directions.", "The distance to the next band is the least at one k-point, among the states within 0.1 eV of the edge.", "Spin–orbit coupling on its heavy atoms can change the masses markedly.", "Values are capped at 50 mₑ. A heavier mass is only rough, and the interpolation's noise can make it far too light.", "Coordinates of k are in the reciprocal axes of the conventional cell.", "The remaining notes are on the crystal's structure and ground state.", "In a wide-gap oxide of Ti, V, Nb, Ta, Mo or W, the gap in r²SCAN is typically 0 to 15% below the measured edge of absorption, by our tests.", "With spin–orbit coupling a gap in r²SCAN is usually too narrow, so it needn't be nearer the real one than the gap without."], "values": {"electron_mass_mₑ": 0.93, "electron_masses_by_direction_mₑ": {"at 5° from the normal to the ab plane": 0.67, "along b": 0.77, "at 5° from a": 2.2}, "electron_density_of_states_mass_mₑ": 1.2, "effective_density_of_conduction_states_at_300_K_per_cm3": 3.2e+19, "conduction_bottom_at": "zone-boundary point k = (1, 0, −0.5)", "distance_to_the_next_conduction_band_eV": 0.55, "hole_mass_mₑ": 2.2, "hole_masses_by_direction_mₑ": {"along c": 1.3, "along b": 1.7, "normal to the bc plane": "over 50"}, "hole_density_of_states_mass_mₑ": 4.3, "effective_density_of_valence_states_at_300_K_per_cm3": 2.3e+20, "valence_top_at": "near k = (0.1, 0.48, 0)", "distance_to_the_next_valence_band_eV": 0.22}, "structure": {"cell": {"a": 14.28, "b": 5.835, "c": 7.381, "beta": 113.32}, "sites": [["Pb", "4i", 0.0111, 0, 0.253], ["Pb", "4i", 0.3649, 0, 0.8864], ["W", "4i", 0.3315, 0, 0.3396], ["O", "4g", 0, 0.2471, 0], ["O", "4i", 0.2008, 0, 0.304], ["O", "4i", 0.411, 0, 0.599], ["O", "8j", 0.1446, 0.2568, 0.7801]], "relaxed_in": "r²SCAN", "starting_structure": "a calculated one from the Materials Project"}, "ground_state": {"method": "r²SCAN", "program": "dft", "energy_above_hull_meV_per_atom": 5, "magnetic_order": "none"}, "notes_on_the_results": {"notes": ["Holes, whose edge lies at a point near k = (0.1, 0.48, 0): 1.34 mₑ along c, 1.66 along b and 120 normal to the bc plane, with a harmonic mean of 2.21. Their density-of-states mass, with all bands and valleys, is 4.32 mₑ. At the edge's own wavevector, the next band lies 0.35 eV lower. Among the states within 0.1 eV of the edge, that vertical distance falls to about 0.22 eV."]}, "run_times": {"this_property": ["r²SCAN single point with band energies, 5 runs (16 atoms, 36 k-points): from 10 s (bands at 60 k-points) to 24 s (bands at 320 k-points) on 16 vCPUs, summing to 87 s.", "r²SCAN single point with band energies (16 atoms, 36 k-points, bands at 1 k-point): 13 s on 4 vCPUs (AMD EPYC).", "BoltzTraP2, band interpolation and Boltzmann transport (16 atoms, 4 bands, 568 irreducible k-points): 6 s on 4 vCPUs (AMD EPYC).", "Together these used 24 vCPU-minutes."]}}